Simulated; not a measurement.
{"formula": "Zr6Co5Rh", "space_group": "Cmmm", "property": "orbital make-up of the electronic states", "method": {"name": "r²SCAN, with Löwdin's projections of the states", "program": "our DFT code", "known_error": "In our tests on 61 crystals, our DFT code and VASP agreed within 0.05 eV on a centre and 1 point on a share nine times in ten, but another choice of orbitals often changes a share by 10 to 60% of itself, and typically moves a centre by 0.1 eV, or by 0.3 for an early metal's d and 0.7 for a metal's p."}, "notes": ["Our DFT code projects the states on free atoms' orbitals, made orthogonal by Löwdin's method, and our own script averages over energy, so counts and shares are approximate.", "A shell's centre is the mean energy of the middle 80% of its filled states, over all its element's atoms, and its marks are the means around their 10% and 90% points. Its count includes its share of the bonds, so a formally empty shell has one too.", "Energies are from the Fermi level, and states are counted down to −12 eV, or −17 for Zr 4d. A shell may have gaps between its marks, so its centre is a mean and needn't be a level. Weight in a distant band can pull a mark far out, and the centre too.", "Densities of states are of both spins, and are converged to about 5%, except beside narrow peaks and in dips. Those at the Fermi level are averaged over about 0.1 eV, so beside a steep edge they take in its tail.", "The rest of the states lies in shells that aren't named, such as most elements' outer s, or in no orbital, as between the atoms. Most metals' empty p shells aren't projected on, so their neighbours' counts and shares take in part of that weight.", "The remaining notes are on the crystal's structure and ground state.", "r²SCAN puts the magnetic metals Cr, Fe and Co too low in energy beside many of their compounds, so one that has been made can seem unstable, most of all where that element is among its competing phases.", "r²SCAN can give a metal moments that are too large, or that the real one lacks, and can choose the wrong order."], "values": {"filled_shells": {"Zr 4d": {"electrons_per_atom": 3.1, "centre_eV": -2.46, "lower_mark_eV": -4.3, "upper_mark_eV": -0.5}, "Co 3d": {"electrons_per_atom": 7.7, "centre_eV": -2.48, "lower_mark_eV": -3.8, "upper_mark_eV": -1.3}, "Rh 4d": {"electrons_per_atom": 8.2, "centre_eV": -3.4, "lower_mark_eV": -4.4, "upper_mark_eV": -2.0}}, "states_at_the_fermi_level_per_eV_per_atom": 0.58, "mean_states_per_eV_per_atom_in_ranges_from_the_fermi_level": {"−1.5 to 0 eV": 0.74, "−0.3 to 0 eV": 0.52, "0 to 0.3 eV": 0.64, "0 to 1.5 eV": 1.02}, "shares_at_the_fermi_level_percent": {"Zr 4d": 64, "Co 3d": 16, "Rh 4d": 3, "the rest": 17}, "states_at_the_fermi_level_per_eV_per_atom_of_its_element": {"Zr 4d": 0.74, "Co 3d": 0.23, "Rh 4d": 0.23}}, "structure": {"cell": {"a": 4.555, "b": 13.682, "c": 6.455}, "sites": [["Zr", "4k", 0, 0, 0.2454], ["Zr", "8n", 0, 0.3314, 0.2482], ["Co", "2b", 0.5, 0, 0], ["Co", "4i", 0, 0.1655, 0], ["Co", "4j", 0, 0.1671, 0.5], ["Rh", "2c", 0.5, 0, 0.5]], "relaxed_in": "r²SCAN", "starting_structure": "a calculated one from the Alexandria database"}, "ground_state": {"method": "r²SCAN", "program": "our DFT code", "energy_above_hull_meV_per_atom": 9, "magnetic_order": "ferromagnetic"}, "notes_on_the_results": {"notes": ["Within 1.5 eV of the Fermi level the density of states, per eV and atom and averaged over about 0.1 eV, is highest (1.95) at +1.35 eV. Within 1.5 eV of the Fermi level it is lowest (0.49) at −0.70 eV."]}, "run_times": {"this_property": ["Our DFT code, r²SCAN single point with density of states (12 atoms, 384 k-points, 2,250-point k-mesh for the density of states, spin-polarised): 2.3 min on 16 vCPUs (AMD EPYC)."]}}